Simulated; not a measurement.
{"formula": "RbPuO3Cl", "space_group": "P2_1/m", "property": "refractive index and optical absorption", "method": {"name": "r²SCAN by independent particles, moved to HSE06's gap, without excitons, local fields, phonons or spin–orbit coupling", "program": "dft", "known_error": "We have no test on magnets, and in our tests on 54 other crystals with direct gaps over 1.2 eV, it missed the refractive index measured below the gap by 3% on average."}, "notes": ["Spin–orbit coupling, which is left out, splits a partly filled f shell, and may change the gap and this spectrum markedly.", "The onsets share the error of HSE06's gap. We have no test on such magnets, and in our tests on four magnetic dioxides of actinides HSE06 missed the measured gap by 0.3 eV on average.", "The remaining notes are on the crystal's structure and ground state.", "A partly filled 5f shell has several states in r²SCAN, and a calculation can end in one that is up to 0.1 eV per atom above the lowest, with another gap and another ranking of the magnetic orders.", "r²SCAN puts the filled 5f levels of plutonium too high and the empty ones too low, so the real gap may be much wider than r²SCAN's, as it was by 1.5 to 2 eV in our tests of three dioxides.", "With spin–orbit coupling a gap in r²SCAN is usually too narrow, so it needn't be nearer the real one than the gap without.", "r²SCAN can choose the wrong magnetic order, or give one to a crystal that really has none."], "caution": "Some of these results are doubtful; see the notes after them.", "values": {"refractive_index_at_long_wavelengths": 1.91, "electronic_permittivity": 3.66, "refractive_index_at_589_nm": 2.02, "refractive_index_at_589_nm_by_polarisation": {"at 28° from c": 1.95, "at 43° from a": 1.98, "at 5° from b": 2.12}, "birefringence_at_long_wavelengths": 0.112, "birefringence_at_589_nm": 0.171, "abbe_number": 7.9, "onset_of_direct_absorption_at_1_per_μm_eV": 2.81, "onset_above_band_gap_eV": 0.0, "onset_of_direct_absorption_at_10_per_μm_eV": 2.96, "direct_absorption_at_589_nm_per_μm": 0, "efficiency_of_an_ideal_solar_cell_0.5_μm_thick_by_direct_absorption_percent": 6.9}, "structure": {"cell": {"a": 7.27, "b": 4.14, "c": 8.612, "beta": 104.17}, "sites": [["Rb", "2e", 0.1456, 0.25, 0.2603], ["Pu", "2e", 0.382, 0.25, 0.8307], ["Cl", "2e", 0.77, 0.25, 0.4208], ["O", "2e", 0.1601, 0.25, 0.8864], ["O", "2e", 0.5545, 0.25, 0.0846], ["O", "2e", 0.5967, 0.25, 0.7675]], "relaxed_in": "r²SCAN", "starting_structure": "a guess, made by putting other elements into another crystal's structure, and relaxing or resizing it with learned potentials"}, "ground_state": {"method": "r²SCAN", "program": "dft", "energy_above_hull_meV_per_atom": 5, "magnetic_order": "antiferromagnetic"}, "notes_on_the_results": {"notes": ["Every transition is moved up by 1.45 eV, which makes the least direct gap 2.81 eV, as in HSE06. That is also its band gap.", "The transition across r²SCAN's least direct gap is forbidden or nearly so: its Kane energy 2|p|²/m is under 0.01 eV. No transition at that point up to 3.0 eV higher has a mean Kane energy of 1 eV.", "Some polarisation reaches 1 per μm at 2.81 eV, and at 3.57 eV all of them do, a spread of 0.76 eV. The first polarisation lies at 23° from b and the last at 19° from a, 88° apart.", "Up to 10 eV, the mean ε₂, smoothed by 0.1 eV, has 6 peaks, of which the lowest in energy and the most prominent are 2.9 at 3.6 eV, 2.4 at 7.2 eV, 2.7 at 8.1 eV and 1.5 at 9.0 eV.", "Sunlight (AM1.5G) offers 3.0 mA/cm² above the band gap of 2.81 eV, of which a film 500 nm thick on a mirror, with no reflection at its front, absorbs 3.0. With only the radiative loss of a perfect absorber with that gap, a film's efficiency would be 6.9%. That is as uncertain as the absorption near the edge.", "The shift exceeds the gap that it corrects, so the strength of the absorption near the edge is uncertain. Where that absorption is strong, the index is uncertain too, even at long wavelengths. In a magnet one shift for all transitions is crude, and those within an ion's own shell, which colour many such crystals, are missing. Its magnetic order, with its orbitals, has less symmetry than the given structure, and so adds to any difference between polarisations. Domains, or warmth, would average that part out. With Pu, spin–orbit coupling could lower the edge by anything from almost nothing to about 1.2 eV, and no value from this spectrum is corrected for that. If p, d or f levels of Pu form a band edge, spin–orbit coupling mixes them, which can brighten a weak or forbidden transition, though not one that parity forbids, and can shrink the spread between polarisations. r²SCAN misplaces the f levels of Pu, so the transitions from or to them are unreliable.", "The remaining notes are on the crystal's structure and ground state.", "The ground state's moments on plutonium are the spins alone, without the orbital moments that spin–orbit coupling brings. The real moments on plutonium, and their order, may be quite different, or they may vanish."]}, "run_times": {"this_property": ["HSE06 single point with band energies, 2 runs (24 atoms, 3×3×3 k-mesh, bands at 7 k-points, spin-polarised): 30 to 35 min each on 32 vCPUs (AMD EPYC).", "PBEsol+U single point, 2 runs (24 atoms, 8 k-points, spin-polarised): 27 to 58 s each on 4 vCPUs (Intel Xeon).", "PBEsol+U single point (24 atoms, 8 k-points, spin-polarised): 36 s on 16 vCPUs (Intel Xeon).", "PBEsol+U search for the lowest filling of the orbitals (24 atoms, 8 k-points, spin-polarised, light settings): 15 min on 4 vCPUs (Intel Xeon).", "r²SCAN single point with independent-particle optics, 2 runs (24 atoms, 80 k-points, spin-polarised): 4.7 min (1 k-point for the optics, 82 empty bands) and 88 min (144 empty bands, k·p interpolation between the k-points) on 16 vCPUs.", "Together these used 61 vCPU-hours."]}}